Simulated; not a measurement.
{"material": "amorphous TiO₂ on monolayer MoSe₂", "family": "amorphous insulators on monolayer channels", "design": {"channel": "MoSe2", "host": "Ti", "guest": null, "share": 0.5, "nitrogen": 0}, "what": "one periodic stack of amorphous TiO₂ and monolayer MoSe₂, with two interfaces", "formula": "Mo12Ti41H8O86Se24", "method": "A stack is periodic, with one perfect trigonal prismatic sheet of 12 formula units between the two faces of a film of the insulator. The film was melted and quenched alone by the learned potential PET-MAD, with every mass set to 25 u, and four hydrogens on each face, which extra anions balance (two H₂O in an oxide). Restraints kept it within 21 Å, the anions apart, and each hydrogen on an anion near its face. That potential, with D3's dispersion, laid the sheet on the film and set the stack's height. Then r²SCAN+rVV10 relaxed its atoms for up to about eight steps at Γ, and r²SCAN at one other k-point lined up the sheet and the film's middle by the potentials at their atoms. The insulator's edges are medians over 6 cells of the glass alone, which PET-MAD quenched and r²SCAN relaxed. They are from PBE0 with 1/ε∞ of exact exchange, in one snapshot of PET-MAD's zero-point and 300 K vibrations. The sheet is cut from the 2H crystal, as r²SCAN+rVV10 relaxes that. Its edges are the free sheet's in HSE06, each moved as spin–orbit coupling moves r²SCAN's. The code is our DFT code, but for the crystal, the spin–orbit shifts and the glass's ε∞, which are VASP's.", "check_against_measurements": {"summary": "This method failed its check, against 20 barriers for holes by photoemission on MoS₂ and WS₂ of one or more layers. A change of insulator was 1.31 eV off (root mean square), where 0.5 was allowed and predicting no change gives 1.28. The values were 1.0 eV off, and the worst, one each of TiO₂ and ZnO, 2.5 eV. Three changes of channel on silica were 0.95 eV off, against 0.57. Six conduction edges by internal photoemission were from 0.4 eV too low to 1.4 eV too high. These figures are from before hydrogen was tethered to the anions in the melt. The channel's gap, which the barrier for electrons subtracts, is unchecked, as are the density, the permittivity and the bonds.", "properties": {}}, "caveats": ["The barriers rest on the dipoles of the film's faces, which the potential and the assumed amount of hydrogen set, and the standard errors leave that out. The potential feels no long-range field, and nothing keeps a film unpolarised. So a stack's barriers are for the film's middle, between faces whose own can differ by 2 eV. An insulator that is grown on a sheet may meet it quite differently, and its screening of the sheet's gap isn't included.", "A stack has a gap if r²SCAN gives it over 0.3 eV at its one k-point. The others are averaged in, and the mean is unsound if they are the majority.", "By our own rule, a cell is partly crystallised if its cations' strongest Bragg peak is over half a perfect crystal's. Glassy ones have 0.15 to 0.4 of it, and some lie between.", "The hybrid's gaps of these glasses can miss those of real films by about 2 eV either way. Silica's is 9.9 eV against a measured 8.9 (Afanas'ev and Stesmans, 2000).", "The quick quench leaves defects in some films, such as molecules of water, or silicon with under four anions."], "this_stack": {"electron_barrier_ev": -0.39, "hole_barrier_ev": 3.253, "r2scan_gap_at_one_k_point_ev": 0.891}, "mean_of_all_stacks": {"electron_barrier_ev": -0.024, "hole_barrier_ev": 2.886, "percent_with_a_gap": 100.0}, "partly_crystallised": false, "strongest_bragg_peak_of_the_cations": 0.301, "closest_pair_across_without_hydrogen": {"atoms": "Se–O", "angstrom": 2.91}, "hydrogens_on_no_anion": 0, "quench_ps": 14.7, "structure_from_learned_potential": {"lattice_angstrom": [[11.46, 0.0, 0.0], [-5.73, 9.924, 0.0], [0.0, 0.0, 24.226]], "sites_fractional": [["Mo", 0.163, 0.6678, 0.0571], ["Se", 0.83, 0.3344, 0.9892], ["Se", 0.8279, 0.3342, 0.1262], ["Mo", 0.3287, 0.9997, 0.057], ["Se", 0.9957, 0.6669, 0.9889], ["Se", 0.9958, 0.6671, 0.1253], ["Mo", 0.1623, 0.1678, 0.0582], ["Se", 0.8295, 0.8347, 0.9893], ["Se", 0.8294, 0.8334, 0.1262], ["Mo", 0.3286, 0.5002, 0.0579], ["Se", 0.9957, 0.1695, 0.9918], ["Se", 0.9959, 0.1679, 0.1267], ["Mo", 0.4952, 0.8339, 0.0573], ["Se", 0.162, 0.5001, 0.9893], ["Se", 0.1632, 0.5024, 0.1261], ["Mo", 0.4958, 0.3338, 0.0571], ["Se", 0.161, 0.0008, 0.9893], ["Se", 0.162, 0.9998, 0.1257], ["Mo", 0.6637, 0.6673, 0.0577], ["Se", 0.3282, 0.3336, 0.9891], ["Se", 0.3298, 0.3343, 0.1261], ["Mo", 0.8294, 0.0004, 0.0585], ["Se", 0.4959, 0.6662, 0.9906], ["Se", 0.4962, 0.6677, 0.1257], ["Mo", 0.663, 0.1679, 0.0573], ["Se", 0.3292, 0.8339, 0.9881], ["Se", 0.3287, 0.8341, 0.1256], ["Mo", 0.829, 0.5003, 0.0573], ["Se", 0.4957, 0.1666, 0.9888], ["Se", 0.4951, 0.167, 0.1253], ["Mo", 0.9949, 0.8332, 0.0574], ["Se", 0.6625, 0.5003, 0.9889], ["Se", 0.6623, 0.5001, 0.1257], ["Mo", 0.9956, 0.3354, 0.0586], ["Se", 0.6643, 0.0008, 0.9897], ["Se", 0.661, 0.0007, 0.1253], ["Ti", 0.9119, 0.0704, 0.297], ["Ti", 0.2177, 0.879, 0.6738], ["O", 0.224, 0.3101, 0.7241], ["O", 0.3854, 0.7697, 0.4603], ["O", 0.2545, 0.3955, 0.4922], ["O", 0.8118, 0.9963, 0.2358], ["O", 0.4988, 0.1889, 0.5879], ["O", 0.5027, 0.2973, 0.8708], ["Ti", 0.6016, 0.1421, 0.6239], ["Ti", 0.0804, 0.2506, 0.4567], ["O", 0.4188, 0.989, 0.6883], ["O", 0.6451, 0.1575, 0.3876], ["O", 0.5277, 0.9672, 0.5936], ["Ti", 0.8477, 0.1175, 0.7141], ["O", 0.6836, 0.0115, 0.768], ["O", 0.7122, 0.3404, 0.8089], ["O", 0.6034, 0.0174, 0.8648], ["Ti", 0.1598, 0.6241, 0.7801], ["O", 0.1159, 0.8806, 0.456], ["O", 0.2675, 0.1223, 0.5109], ["O", 0.844, 0.2322, 0.8618], ["O", 0.3994, 0.2009, 0.4165], ["O", 0.8369, 0.2511, 0.7502], ["O", 0.1109, 0.623, 0.4881], ["O", 0.4733, 0.4956, 0.8319], ["O", 0.6826, 0.0178, 0.6681], ["O", 0.0024, 0.8511, 0.8147], ["O", 0.1182, 0.6749, 0.3895], ["O", 0.1914, 0.7342, 0.6355], ["Ti", 0.8222, 0.417, 0.7439], ["O", 0.3458, 0.9696, 0.4151], ["O", 0.5614, 0.6225, 0.5044], ["O", 0.1272, 0.4742, 0.5992], ["O", 0.738, 0.603, 0.8453], ["Ti", 0.8618, 0.9309, 0.4207], ["O", 0.4743, 0.7766, 0.6634], ["O", 0.8176, 0.671, 0.6494], ["Ti", 0.9978, 0.524, 0.4242], ["O", 0.1984, 0.7981, 0.7429], ["Ti", 0.6792, 0.6118, 0.6982], ["O", 0.5481, 0.0314, 0.4885], ["Ti", 0.4625, 0.1702, 0.7243], ["O", 0.8518, 0.9414, 0.6351], ["Ti", 0.5966, 0.4356, 0.8208], ["O", 0.4915, 0.1116, 0.7906], ["O", 0.1698, 0.0181, 0.3472], ["Ti", 0.4228, 0.8554, 0.5366], ["O", 0.251, 0.0529, 0.7554], ["O", 0.4898, 0.6431, 0.3937], ["O", 0.1715, 0.2145, 0.603], ["O", 0.4705, 0.7885, 0.7738], ["O", 0.9779, 0.1099, 0.8789], ["O", 0.9308, 0.4924, 0.5623], ["Ti", 0.7054, 0.1746, 0.8167], ["Ti", 0.2182, 0.3748, 0.5665], ["O", 0.9385, 0.2105, 0.647], ["O", 0.8721, 0.9371, 0.3477], ["Ti", 0.4135, 0.5934, 0.7979], ["O", 0.5803, 0.2809, 0.488], ["O", 0.4622, 0.3122, 0.7641], ["O", 0.7928, 0.2548, 0.4783], ["Ti", 0.8175, 0.7686, 0.8141], ["O", 0.9018, 0.4402, 0.6728], ["O", 0.2144, 0.1958, 0.8269], ["O", 0.2404, 0.5324, 0.8115], ["Ti", 0.9346, 0.3708, 0.6162], ["Ti", 0.6128, 0.8887, 0.8309], ["O", 0.8322, 0.514, 0.4621], ["Ti", 0.9723, 0.1012, 0.5895], ["Ti", 0.1464, 0.938, 0.5303], ["O", 0.5602, 0.471, 0.6469], ["O", 0.8774, 0.1883, 0.3283], ["O", 0.0082, 0.9703, 0.5601], ["O", 0.277, 0.0031, 0.8637], ["O", 0.244, 0.9979, 0.6041], ["Ti", 0.2317, 0.7988, 0.4422], ["O", 0.7178, 0.5078, 0.7421], ["Ti", 0.5625, 0.541, 0.576], ["Ti", 0.9393, 0.8306, 0.6225], ["O", 0.2286, 0.2525, 0.4187], ["O", 0.978, 0.5277, 0.776], ["O", 0.0365, 0.0488, 0.4444], ["O", 0.6268, 0.2382, 0.6913], ["O", 0.9687, 0.0831, 0.747], ["O", 0.0239, 0.7618, 0.5682], ["O", 0.0333, 0.2456, 0.5341], ["Ti", 0.7504, 0.3656, 0.5157], ["O", 0.7989, 0.0428, 0.5547], ["O", 0.4082, 0.3666, 0.5516], ["O", 0.6296, 0.7166, 0.6083], ["O", 0.0597, 0.8874, 0.6766], ["O", 0.6949, 0.5209, 0.5434], ["Ti", 0.7171, 0.0465, 0.4885], ["Ti", 0.1527, 0.1491, 0.7585], ["O", 0.8002, 0.7519, 0.4441], ["Ti", 0.2959, 0.6252, 0.6444], ["Ti", 0.3849, 0.3984, 0.6883], ["O", 0.0363, 0.3728, 0.4254], ["O", 0.3443, 0.4866, 0.6278], ["O", 0.7621, 0.8745, 0.8501], ["Ti", 0.1006, 0.6457, 0.5617], ["O", 0.2284, 0.5911, 0.7105], ["O", 0.7411, 0.7569, 0.7473], ["O", 0.4893, 0.7143, 0.8641], ["Ti", 0.8329, 0.2483, 0.3916], ["Ti", 0.3886, 0.325, 0.467], ["O", 0.6798, 0.9015, 0.4359], ["O", 0.2654, 0.8626, 0.5233], ["O", 0.5417, 0.4575, 0.4339], ["Ti", 0.3348, 0.1791, 0.5914], ["Ti", 0.3675, 0.1643, 0.8305], ["O", 0.0946, 0.1554, 0.2806], ["Ti", 0.7025, 0.5797, 0.4688], ["Ti", 0.5142, 0.1311, 0.4352], ["Ti", 0.5216, 0.9078, 0.7137], ["O", 0.8733, 0.1163, 0.4384], ["Ti", 0.2109, 0.0601, 0.4167], ["Ti", 0.5276, 0.7351, 0.457], ["O", 0.59, 0.8488, 0.5292], ["O", 0.3231, 0.6899, 0.5667], ["O", 0.4825, 0.5561, 0.728], ["Ti", 0.6601, 0.8869, 0.6045], ["Ti", 0.1716, 0.8762, 0.8113], ["O", 0.754, 0.2593, 0.5854], ["O", 0.8722, 0.4145, 0.3727], ["O", 0.3673, 0.2253, 0.6671], ["O", 0.1722, 0.7312, 0.8398], ["H", 0.157, 0.2418, 0.2963], ["H", 0.499, 0.5647, 0.3876], ["H", 0.1471, 0.062, 0.3177], ["H", 0.7324, 0.9957, 0.2228], ["H", 0.519, 0.6738, 0.8916], ["H", 0.9146, 0.0198, 0.8654], ["H", 0.9019, 0.1912, 0.8697], ["H", 0.0671, 0.1397, 0.8633]]}, "structure_after_r2scan": {"lattice_angstrom": [[11.46, 0.0, 0.0], [-5.73, 9.924, 0.0], [0.0, 0.0, 24.226]], "sites_fractional": [["Mo", 0.2063, 0.7064, 0.0585], ["Se", 0.8735, 0.3736, 0.99], ["Se", 0.8711, 0.3726, 0.1278], ["Mo", 0.3723, 0.0387, 0.0584], ["Se", 0.039, 0.7059, 0.99], ["Se", 0.0393, 0.7058, 0.1272], ["Mo", 0.2064, 0.2065, 0.0601], ["Se", 0.873, 0.8724, 0.9901], ["Se", 0.8732, 0.8723, 0.1277], ["Mo", 0.3716, 0.5381, 0.0593], ["Se", 0.0415, 0.2092, 0.9923], ["Se", 0.0384, 0.206, 0.1284], ["Mo", 0.5381, 0.8723, 0.058], ["Se", 0.2055, 0.5387, 0.9903], ["Se", 0.2062, 0.5406, 0.1278], ["Mo", 0.5387, 0.3723, 0.0588], ["Se", 0.2052, 0.0406, 0.9907], ["Se", 0.2061, 0.0383, 0.1278], ["Mo", 0.707, 0.7057, 0.059], ["Se", 0.3714, 0.3717, 0.9905], ["Se", 0.3734, 0.3731, 0.1282], ["Mo", 0.8735, 0.0391, 0.059], ["Se", 0.5394, 0.7041, 0.9913], ["Se", 0.5394, 0.7064, 0.1272], ["Mo", 0.7062, 0.2071, 0.0582], ["Se", 0.3719, 0.8726, 0.9891], ["Se", 0.3724, 0.8726, 0.127], ["Mo", 0.8722, 0.539, 0.0588], ["Se", 0.5389, 0.2058, 0.9899], ["Se", 0.5389, 0.2054, 0.127], ["Mo", 0.0391, 0.8726, 0.0589], ["Se", 0.7054, 0.5383, 0.9902], ["Se", 0.7057, 0.5388, 0.1275], ["Mo", 0.0389, 0.3739, 0.0598], ["Se", 0.7076, 0.0397, 0.99], ["Se", 0.7046, 0.0396, 0.1256], ["Ti", 0.8824, 0.0442, 0.2968], ["Ti", 0.1969, 0.8681, 0.6739], ["O", 0.2163, 0.2979, 0.7192], ["O", 0.3788, 0.7652, 0.4629], ["O", 0.2436, 0.3798, 0.4923], ["O", 0.7635, 0.9577, 0.2435], ["O", 0.4926, 0.1837, 0.5874], ["O", 0.4883, 0.2888, 0.8679], ["Ti", 0.5981, 0.1378, 0.6216], ["Ti", 0.0738, 0.2403, 0.4552], ["O", 0.3982, 0.9674, 0.6914], ["O", 0.6422, 0.144, 0.391], ["O", 0.5074, 0.9606, 0.5945], ["Ti", 0.8324, 0.106, 0.7144], ["O", 0.669, 0.9997, 0.7671], ["O", 0.7001, 0.3309, 0.8074], ["O", 0.5909, 0.0079, 0.8639], ["Ti", 0.1479, 0.6142, 0.7781], ["O", 0.1067, 0.8713, 0.4518], ["O", 0.2594, 0.1125, 0.5077], ["O", 0.8361, 0.2206, 0.8589], ["O", 0.3948, 0.1932, 0.4152], ["O", 0.8238, 0.2406, 0.749], ["O", 0.098, 0.6203, 0.4848], ["O", 0.4638, 0.4866, 0.828], ["O", 0.6687, 0.0062, 0.6671], ["O", 0.9877, 0.8409, 0.814], ["O", 0.1189, 0.6634, 0.3859], ["O", 0.1555, 0.7202, 0.6373], ["Ti", 0.8097, 0.4092, 0.7428], ["O", 0.3405, 0.9619, 0.415], ["O", 0.5543, 0.6094, 0.5084], ["O", 0.122, 0.4436, 0.606], ["O", 0.7279, 0.5933, 0.845], ["Ti", 0.8516, 0.9234, 0.425], ["O", 0.4688, 0.7667, 0.6586], ["O", 0.8223, 0.6624, 0.6516], ["Ti", 0.9963, 0.5152, 0.4221], ["O", 0.1735, 0.7863, 0.7429], ["Ti", 0.6759, 0.6101, 0.6942], ["O", 0.547, 0.0243, 0.4913], ["Ti", 0.4463, 0.1469, 0.7246], ["O", 0.8368, 0.9291, 0.6345], ["Ti", 0.5897, 0.4283, 0.8204], ["O", 0.4789, 0.1059, 0.7923], ["O", 0.1603, 0.0155, 0.3454], ["Ti", 0.4075, 0.8504, 0.5381], ["O", 0.2404, 0.0436, 0.7577], ["O", 0.4974, 0.6463, 0.4], ["O", 0.16, 0.2001, 0.6032], ["O", 0.4571, 0.7771, 0.7713], ["O", 0.9618, 0.0977, 0.8816], ["O", 0.9351, 0.4888, 0.5627], ["Ti", 0.6956, 0.1649, 0.8166], ["Ti", 0.2152, 0.3609, 0.5683], ["O", 0.9214, 0.1958, 0.6462], ["O", 0.8517, 0.9228, 0.3521], ["Ti", 0.4011, 0.5839, 0.7964], ["O", 0.5759, 0.2692, 0.4873], ["O", 0.4529, 0.308, 0.7589], ["O", 0.7983, 0.2606, 0.4773], ["Ti", 0.8028, 0.7582, 0.8137], ["O", 0.8889, 0.4271, 0.6721], ["O", 0.2011, 0.1903, 0.8242], ["O", 0.2262, 0.5193, 0.808], ["Ti", 0.9302, 0.3635, 0.6159], ["Ti", 0.5969, 0.8771, 0.8308], ["O", 0.8221, 0.5074, 0.463], ["Ti", 0.9567, 0.0936, 0.5884], ["Ti", 0.1313, 0.934, 0.5261], ["O", 0.5505, 0.4528, 0.6493], ["O", 0.8688, 0.1814, 0.3241], ["O", 0.9942, 0.9645, 0.5588], ["O", 0.2603, 0.9922, 0.8644], ["O", 0.2301, 0.9846, 0.6004], ["Ti", 0.2211, 0.789, 0.4399], ["O", 0.7088, 0.5013, 0.7407], ["Ti", 0.5458, 0.5263, 0.5787], ["Ti", 0.9272, 0.8267, 0.6218], ["O", 0.221, 0.2411, 0.4173], ["O", 0.9664, 0.5177, 0.775], ["O", 0.0293, 0.0394, 0.4473], ["O", 0.6108, 0.2191, 0.6909], ["O", 0.9557, 0.0741, 0.7472], ["O", 0.0058, 0.7581, 0.5633], ["O", 0.0173, 0.2284, 0.5323], ["Ti", 0.7447, 0.3686, 0.5163], ["O", 0.7739, 0.0244, 0.555], ["O", 0.3964, 0.3469, 0.5513], ["O", 0.6304, 0.6973, 0.6157], ["O", 0.0495, 0.8954, 0.6753], ["O", 0.6811, 0.5014, 0.5449], ["Ti", 0.7273, 0.0715, 0.4893], ["Ti", 0.1394, 0.1393, 0.756], ["O", 0.7907, 0.7451, 0.4486], ["Ti", 0.2839, 0.6054, 0.6406], ["Ti", 0.3945, 0.3781, 0.6996], ["O", 0.0329, 0.3671, 0.4226], ["O", 0.3561, 0.4936, 0.6166], ["O", 0.746, 0.863, 0.8489], ["Ti", 0.0916, 0.6555, 0.5597], ["O", 0.2256, 0.5909, 0.7081], ["O", 0.7286, 0.7476, 0.7462], ["O", 0.4684, 0.7035, 0.8628], ["Ti", 0.8309, 0.2433, 0.3875], ["Ti", 0.3783, 0.3116, 0.4671], ["O", 0.6781, 0.9004, 0.4498], ["O", 0.2488, 0.8544, 0.5213], ["O", 0.532, 0.4469, 0.4354], ["Ti", 0.3252, 0.1668, 0.5924], ["Ti", 0.3474, 0.1514, 0.8314], ["O", 0.0603, 0.1145, 0.2744], ["Ti", 0.6901, 0.5705, 0.4709], ["Ti", 0.5077, 0.121, 0.4358], ["Ti", 0.5086, 0.8937, 0.7117], ["O", 0.8712, 0.1148, 0.4348], ["Ti", 0.2052, 0.0529, 0.4142], ["Ti", 0.5242, 0.734, 0.4638], ["O", 0.5458, 0.8023, 0.542], ["O", 0.2837, 0.6818, 0.5689], ["O", 0.47, 0.5506, 0.7261], ["Ti", 0.6392, 0.8648, 0.6077], ["Ti", 0.1553, 0.8624, 0.8123], ["O", 0.75, 0.2542, 0.5828], ["O", 0.8632, 0.4092, 0.3722], ["O", 0.353, 0.1999, 0.6675], ["O", 0.1638, 0.7198, 0.8387], ["H", 0.1226, 0.2095, 0.2702], ["H", 0.4919, 0.5618, 0.3903], ["H", 0.1295, 0.0503, 0.3143], ["H", 0.7261, 0.9859, 0.2138], ["H", 0.4906, 0.669, 0.8953], ["H", 0.9001, 0.0086, 0.8668], ["H", 0.8914, 0.1769, 0.8705], ["H", 0.0497, 0.132, 0.8642]]}, "definitions": "The barrier for holes is the channel's valence edge less the insulator's, and that for electrons is the insulator's conduction edge less the channel's. By our own rule, the glass's valence edge passes over one filled level for every 20 anions, which in oxides usually puts it 0.2 to 0.7 eV under the highest, and with nitrogen can put it further. Its conduction edge passes over up to as many empty levels that are spread over fewer than ten atoms.", "run_times": ["r²SCAN and HSE06 on the channel in our DFT code, 2 runs (3 to 12 atoms): 10 to 58 s each on 16 vCPUs (AMD EPYC).", "melt, quench and vibrations of the glass with PET-MAD, 6 runs (105 atoms): 1,273 to 3,228 s each on 4 vCPUs (AMD EPYC, Intel Xeon).", "r²SCAN relaxation of the glass in our DFT code, 6 runs (105 atoms): 143 to 1,404 s each on 16 vCPUs (AMD EPYC, Intel Xeon).", "levels of the glass in our DFT code, once with HSE06 and twice with dielectric-dependent PBE0, 6 runs (105 atoms): 282 to 732 s each on 16 vCPUs (AMD EPYC).", "melt and quench of the film with PET-MAD, 16 runs (135 atoms): 877 to 2,241 s each on 4 vCPUs (AMD EPYC, Intel Xeon).", "relaxation of the sheet on the film with PET-MAD and D3, 16 runs (171 atoms): 319 to 635 s each on 4 vCPUs (AMD EPYC, Intel Xeon).", "r²SCAN+rVV10 relaxation of the stack in our DFT code, 16 runs (171 atoms): 70 to 280 s each on 16 vCPUs (AMD EPYC, Intel Xeon)."]}